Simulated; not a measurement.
{"formula": "AgGa2Te3I", "space_group": "Cm", "property": "orbital make-up of the electronic states", "method": {"name": "r²SCAN+rVV10, with Löwdin's projections of the states", "program": "our DFT code", "known_error": "In our tests on 61 crystals, our DFT code and VASP agreed within 0.05 eV on a centre and 1 point on a share nine times in ten, but another choice of orbitals often changes a share by 10 to 60% of itself, and typically moves a centre by 0.1 eV, or by 0.3 for an early metal's d and 0.7 for a metal's p."}, "notes": ["Our DFT code projects the states on free atoms' orbitals, made orthogonal by Löwdin's method, and our own script averages over energy, so counts and shares are approximate.", "A shell's centre is the mean energy of the middle 80% of its filled states, over all its element's atoms, and its marks are the means around their 10% and 90% points. Its count includes its share of the bonds, so a formally empty shell has one too.", "Energies are from the valence-band top, and states are counted down to −12 eV, or −17 for Ga 4s, Ga 4p, Te 5s, Te 5p and I 5p. A shell may have gaps between its marks, so its centre is a mean and needn't be a level. Weight in a distant band can pull a mark far out, and the centre too.", "The shares of the highest filled and the lowest empty state are means over any states that are degenerate with them. Those within 0.3 eV can differ, since a flatter band nearby can outweigh that state.", "The rest of the states lies in shells that aren't named, such as most elements' outer s, or in no orbital, as between the atoms. Most metals' empty p shells aren't projected on, so their neighbours' counts and shares take in part of that weight.", "These states are calculated without spin–orbit coupling, which would split I 5p and Te 5p.", "The remaining notes are on the crystal's structure and ground state.", "r²SCAN+rVV10 puts Cu's and Ag's filled d levels too high, so such a compound's gap is typically 0.6 to 1.1 eV too narrow, and can close."], "values": {"filled_shells": {"Ag 4d": {"electrons_per_atom": 9.9, "centre_eV": -4.01, "lower_mark_eV": -4.7, "upper_mark_eV": -2.3}, "Ga 4s": {"electrons_per_atom": 1.1, "centre_eV": -7.53, "lower_mark_eV": -12.4, "upper_mark_eV": -4.7}, "Ga 4p": {"electrons_per_atom": 1.9, "centre_eV": null, "lower_mark_eV": null, "upper_mark_eV": -2.0}, "Te 5s": {"electrons_per_atom": 1.7, "centre_eV": -11.44, "lower_mark_eV": -12.4, "upper_mark_eV": -6.9}, "Te 5p": {"electrons_per_atom": 4.3, "centre_eV": -2.89, "lower_mark_eV": -5.9, "upper_mark_eV": -1.0}, "I 5p": {"electrons_per_atom": 5.2, "centre_eV": -2.99, "lower_mark_eV": -5.1, "upper_mark_eV": -1.5}}, "shares_within_0.3_eV_of_the_valence_band_top_percent": {"Te 5p": 80, "Ag 4d": 13, "I 5p": 3, "Ga 4p": 1, "the rest": 2}, "shares_within_0.3_eV_of_the_conduction_band_bottom_percent": {"Ga 4s": 35, "Te 5p": 35, "Ga 4p": 9, "I 5p": 8, "Te 5s": 5, "Ag 4d": 1, "the rest": 8}, "shares_of_the_highest_filled_state_percent": {"Te 5p": 82, "Ag 4d": 13, "I 5p": 2, "Ga 4p": 1, "the rest": 1}, "shares_of_the_lowest_empty_state_percent": {"Ga 4s": 37, "Te 5p": 35, "Ga 4p": 8, "I 5p": 7, "Te 5s": 4, "Ag 4d": 1, "the rest": 7}}, "structure": {"cell": {"a": 14.104, "b": 4.201, "c": 7.784, "beta": 99.7}, "sites": [["Ag", "2a", 0, 0, 0], ["Ga", "2a", 0.2479, 0, 0.7051], ["Ga", "2a", 0.4933, 0, 0.4778], ["Te", "2a", 0.4346, 0, 0.7784], ["Te", "2a", 0.6841, 0, 0.5078], ["Te", "2a", 0.9245, 0, 0.2972], ["I", "2a", 0.2026, 0, 0.0139]], "relaxed_in": "r²SCAN+rVV10", "starting_structure": "a calculated one, made by putting other elements into a structure from the Materials Project or the Crystallography Open Database and relaxing it with the learned potential PET-OMat"}, "ground_state": {"method": "r²SCAN+rVV10", "program": "our DFT code", "energy_above_hull_meV_per_atom": 22, "magnetic_order": "none"}, "notes_on_the_results": {"notes": ["Part of Ga 4p lies far down, among the s bands, which pull its lower mark down to −12.0 eV, and can pull its centre too, which comes out at −5.21 eV, so neither is given as a value."]}, "run_times": {"this_property": ["Our DFT code, r²SCAN+rVV10 single point with density of states (7 atoms, 196 k-points, 1,568-point k-mesh for the density of states): 1.9 min on 16 vCPUs (Intel Xeon)."]}}